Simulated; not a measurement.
{"formula": "MgCrAu14", "space_group": "P4/mmm", "property": "relaxed structure and formation energy", "method": {"name": "r²SCAN", "program": "dft", "known_error": "On magnetic metals in our tests, it missed measured formation enthalpies by 0.08 eV per atom and volumes by 2% on average. Its competing phases and elements may have used any of our builds. Put on one zero, their energies agreed within 0.13 meV per atom in nine of ten, but about one magnetic run in fifty ended in another state."}, "notes": ["A learned potential took the relaxation's first steps, and DFT finished it. No distortion of lower symmetry was looked for, except any that an order of spins or orbitals brings, so the crystal may be unstable against one.", "The values with spin–orbit coupling rest on a further run, with no atom moved and the spins started along c. All the others leave it out.", "The hull is built from a list of measured and predicted phases of these elements, in the same method. Most of those were relaxed by a learned potential and then loosely by DFT, which in a few left the potential's cell as it was.", "In our tests the cohesive energies of 22 transition metals missed by 0.4 eV per atom on average, and a compound carries its elements' errors in proportion.", "The states at the Fermi level are averaged over about 0.1 eV.", "A label such as Au1 counts that element's sites, in the structure's order.", "The formation energy is relative to hcp Mg, antiferromagnetic bcc Cr and fcc Au.", "Our list of phases has no other structure of this formula, so none was compared.", "r²SCAN puts the magnetic metals Cr, Fe and Co too low in energy beside many of their compounds, so one that has been made can seem unstable, most of all where that element is among its competing phases. In our tests, the formation energies of CoSb, Co₂P, Zr₂Co, HfCo₂, FeGe, FeSi and Cr₃Si lay about 0.1 to 0.2 eV per atom above measured ones, but those of Pt's alloys with Cr or Fe (CrPt₃, FePt, FePt₃ and Fe₃Pt) lay about as far below.", "r²SCAN can give a metal moments that are too large, or that the real one lacks, and can choose the wrong order."], "values": {"formation_energy_eV_per_atom": -0.121, "energy_above_hull_meV_per_atom": 11, "cohesive_energy_eV_per_atom": 3.44, "band_gap_eV": 0.0, "states_at_fermi_level_per_eV_per_atom": 0.3, "unenhanced_sommerfeld_coefficient_mJ_per_K2_per_mol_of_atoms": 0.71, "density_g_per_cm3": 16.95, "volume_Å3_per_atom": 17.35, "magnetic_order": "ferromagnetic", "kind_of_order_is_decided_in_this_method": true, "net_moment_μB_per_formula_unit": 4.3, "formation_energy_with_spin_orbit_eV_per_atom": -0.123, "band_gap_with_spin_orbit_eV": 0.0, "states_at_fermi_level_with_spin_orbit_per_eV_per_atom": 0.31, "dimensions_of_bonding": 3, "is_polar": false, "nearest_neighbours_Å": {"Au–Au": 2.88, "Cr–Au": 2.88, "Mg–Au": 2.88}, "neighbours": {"Mg": "12 Au (8 at 2.88 and 4 at 2.89 Å) [cuboctahedron]", "Cr": "12 Au (8 at 2.88 and 4 at 2.89 Å) [cuboctahedron]", "Au1, Au2 and Au3": "12 Au at 2.89 to 2.94 Å [cuboctahedron]", "Au4": "8 Au at 2.88 Å, 2 Mg at 2.89 Å and 2 Cr at 2.89 Å [cuboctahedron]", "Au5": "1 Cr at 2.88 Å, 10 Au (2 at 2.88, 4 at 2.89 and 4 at 2.94 Å) and 1 Mg at 2.88 Å [cuboctahedron]"}, "lowest_mixture_of_other_formulas": [{"formula": "MgAu10", "space_group": "C2/m", "share_of_atoms": 0.688, "formation_energy_eV_per_atom": -0.155, "structure_is_by_analogy": true}, {"formula": "CrAu4", "space_group": "I4/m", "share_of_atoms": 0.312, "formation_energy_eV_per_atom": -0.08, "structure_is_from": "the Materials Project"}], "energy_above_that_mixture_meV_per_atom": 11}, "structure": {"cell": {"a": 5.787, "c": 8.288}, "sites": [["Mg", "1a", 0, 0, 0], ["Cr", "1c", 0.5, 0.5, 0], ["Au", "1b", 0, 0, 0.5], ["Au", "1d", 0.5, 0.5, 0.5], ["Au", "2e", 0, 0.5, 0.5], ["Au", "2f", 0, 0.5, 0], ["Au", "8r", 0.2501, 0.2501, 0.2446]], "relaxed_in": "r²SCAN", "before_relaxation": {"source": "a calculated one from the Alexandria database", "space_group": "P4/mmm", "cell": {"a": 5.938, "c": 8.107}, "sites": [["Mg", "1a", 0, 0, 0], ["Cr", "1c", 0.5, 0.5, 0], ["Au", "1b", 0, 0, 0.5], ["Au", "1d", 0.5, 0.5, 0.5], ["Au", "2e", 0, 0.5, 0.5], ["Au", "2f", 0, 0.5, 0], ["Au", "8r", 0.25, 0.25, 0.2452]]}}, "run_times": {"relaxation_and_ground_state": ["The learned potential PET-OMat, first guess at the structure, which DFT may not use (16 atoms): 8 s on 4 vCPUs (AMD EPYC).", "r²SCAN single point, 4 runs (16 atoms, spin-polarised): from 27 s (36 k-points) to 59 s (144 k-points, light settings) on 4 vCPUs (Intel Xeon), summing to 2.6 min.", "r²SCAN single point, 8 runs (spin-polarised): from 13 s (16 atoms, 180 k-points, light settings) to 2.4 min (32 atoms, 384 k-points) on 16 vCPUs, summing to 5.6 min.", "r²SCAN relaxation, 4 runs (spin-polarised): from 28 s (16 atoms, 150 k-points, 5 steps) to 3.9 min (32 atoms, 384 k-points, 6 steps) on 16 vCPUs (Intel Xeon), summing to 8.4 min.", "r²SCAN relaxation, 2 runs (32 atoms, spin-polarised, 5 steps): 35 min (80 k-points) and 77 min (250 k-points) on 32 vCPUs (Intel Xeon).", "r²SCAN single point, 2 runs (32 atoms, 250 k-points, spin-polarised): 14 to 15 min each on 32 vCPUs (Intel Xeon).", "r²SCAN single point with band energies (16 atoms, 768 k-points, bands at 97 k-points, spin-polarised): 56 s on 16 vCPUs (Intel Xeon).", "r²SCAN single point with density of states (16 atoms, 64 k-points, 512-point k-mesh for the density of states, spin-polarised): 11 s on 16 vCPUs (AMD EPYC).", "r²SCAN+SOC single point with density of states (16 atoms, 64 k-points, 512-point k-mesh for the density of states): 77 s on 16 vCPUs (Intel Xeon).", "Together these used 80 vCPU-hours."]}}